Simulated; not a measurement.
{"formula": "GaZr2(PO4)3", "space_group": "R-3c", "property": "vacancy", "of": {"defect": "Ga vacancy", "charge": 0}, "method": {"name": "r²SCAN supercell, relaxed in a fixed cell", "program": "dft", "known_error": "In 25 pure metals the vacancy's energy was 0.3 eV from the measured one on average and up to 1.1 eV off, and five vacancies other than O's in compounds with a gap were 0.2 to 1.1 eV too low; no alloy or metallic compound was checked, and of magnetic compounds only two oxides, whose O vacancies were 0.3 and 0.9 eV too high."}, "notes": ["Only the neutral defect was calculated, though in a crystal with a gap a charged one may cost less.", "The remaining notes are on the crystal's structure and ground state.", "The gap in r²SCAN is typically 20 to 30% too narrow, by our tests."], "structure": {"cell": {"a": 8.8, "c": 23.79}, "sites": [["Ga", "6b", 0, 0, 0], ["Zr", "12c", 0, 0, 0.1486], ["P", "18e", 0.2879, 0, 0.25], ["O", "36f", 0.0255, 0.1977, 0.906], ["O", "36f", 0.0357, 0.2077, 0.1981]], "relaxed_in": "r²SCAN", "starting_structure": "a calculated one from the Materials Project"}, "values": {"formation_energy_with_its_atom_put_in_its_element_eV": null, "element_as": null, "change_of_net_moment_muB": null}, "ground_state": {"method": "r²SCAN", "program": "dft", "energy_above_hull_meV_per_atom": 44, "magnetic_order": "none"}, "notes_on_the_results": {"notes": ["Its energy isn't settled. Of the 81 atoms over 5.0 Å away, it moves 1 by more than the 0.5 Å that is allowed. The largest such move is Ga's 0.78 Å, so the supercell may be too small for it, or the crystal unstable. In a supercell of 108 atoms that repeats every 9.4 Å, the calculation gave 1.04 eV for the vacancy, against α-Ga (space group Cmce). The vacancy is set against the supercell relaxed without it, which lies 0.11 eV under the undistorted crystal. The cell's net moment changed by 1.00 μB. A lone vacancy's energy in this crystal may be very different, so nothing here counts as a value. A learned potential (PET-OMat) gave DFT its first guess. Two further starting structures for DFT had a new bond between two of the vacancy's anions, or one anion moved into the empty site. One of the first kind gave the lowest form, though those anions moved apart again. Its lead over the other forms may include the crystal's own gain."]}, "run_times": {"this_property": ["The learned potential PET-OMat, relaxations of a supercell with a vacancy (107 atoms, 1 defect position): 4.4 min on 16 vCPUs (AMD EPYC).", "r²SCAN relaxation in a fixed cell, 9 runs (6 k-points): from 30 s (107 atoms, spin-polarised, 5 steps) to 4.5 min (107 atoms, 18 steps) on 16 vCPUs, summing to 14 min.", "r²SCAN single point, 12 runs: from 19 s (107 atoms, 6 k-points, spin-polarised) to 2.2 min (107 atoms, 9 k-points, spin-polarised) on 16 vCPUs, summing to 11 min.", "r²SCAN single point, 2 runs (36 atoms): 16 s (3×3×3 k-mesh) and 23 s (18 k-points) on 4 vCPUs (Intel Xeon).", "Together these used 7.8 vCPU-hours.", "Its runs, timed or not, include those on the perfect crystal, but not any shared ones behind its element's energy."]}}